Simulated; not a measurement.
{"formula": "Na2LiGaAs2", "space_group": "Cmce", "property": "lattice thermal conductivity", "of": {"temperature_K": 300}, "method": {"name": "the phonons' Boltzmann equation with three-phonon, four-phonon and isotope scattering, and wave-like tunnelling between branches, on forces from r²SCAN", "program": "The DFT code, phono3py 4.13 and FourPhonon 1.3, with our own scripts for the force constants", "known_error": "In our test of r²SCAN near 300 K on 44 crystals that are bonded in three dimensions, it lay typically 13% above single crystals' measured values and 50% above polycrystals', and one in ten was off by a factor of 2."}, "notes": ["The conductivity is a mean over directions, for the perfect lattice as it is at 0 K, whether or not that survives to this temperature.", "The force constants were fitted to the forces in 58 randomly displaced supercells, with Born charges found by perturbation theory with r²SCAN.", "The strongest bonds set the cubic forces' share, which says little of a loosely held atom.", "The carriers' medians are weighted by the heat that each mode carries, and that of the free path needn't be the product of the other two. These medians follow whichever modes still carry the heat, so more scattering can raise them.", "Branches are counted from the lowest at each wavevector.", "The phonons' mesh has 270 wavevectors, and a listed mode's share of the heat is that of all its equivalent wavevectors together. The modes nearest Γ also stand for the longer waves that the mesh misses, so their shares, and those of the lowest frequencies, depend on the mesh.", "Tunnelling between branches is in the conductivity, and is left out of the shares of the heat and of the medians.", "An element's sites are numbered in the order in which the structure lists them.", "Wavevectors q are in the reciprocal axes of the conventional cell.", "The remaining notes are on the crystal's structure and ground state.", "The gap in r²SCAN is typically 20 to 30% too narrow, by our tests."], "values": {"conductivity_W_per_m_K": 2.4, "conductivity_by_axis_W_per_m_K": {"a": 2.9, "b": 1.5, "c": 2.9}, "isotopically_pure_conductivity_W_per_m_K": 2.4, "conductivity_in_100_nm_grains_W_per_m_K": 1.9, "conductivity_by_axis_within_one_100_nm_grain_W_per_m_K": {"a": 2.3, "b": 1.2, "c": 2.2}, "frequency_below_which_heat_is_carried_in_100_nm_grains_cm-1": {"50%": 59, "90%": 119}, "percent_of_heat_by_the_lowest_three_branches_in_100_nm_grains": 57, "lattice_thermal_diffusivity_mm2_per_s": 1.3, "isochoric_heat_capacity_MJ_per_m3_K": 1.88, "heat_carriers": {"median_free_path_nm": 20, "median_speed_km_per_s": 2.4, "median_lifetime_ps": 7.6, "percent_of_heat_capacity_that_carries_half_the_heat": 1.1}, "frequency_below_which_heat_is_carried_cm-1": {"50%": 53, "90%": 103}, "percent_of_heat_by_frequency_cm-1": {"0 to 20": 8, "20 to 40": 29, "40 to 60": 23, "60 to 80": 21, "80 to 100": 9, "100 to 120": 3, "120 to 140": 2, "140 to 160": 2, "over 160": 3}, "percent_of_heat_by_branch": {"1": 17, "2": 25, "3": 22, "4": 6, "5": 7, "6": 5, "7 to 72": 17}, "modes_that_carry_the_most_heat": [{"branch": 3, "at": "q = (1/5, 0, 1/9)", "equivalent_wavevectors": 4, "frequency_cm-1": 40, "speed_km_per_s": 4.5, "lifetime_ps": 19, "percent_of_heat": 3.2}, {"branch": 2, "at": "q = (1/5, 0, 0)", "equivalent_wavevectors": 2, "frequency_cm-1": 18, "speed_km_per_s": 3.2, "lifetime_ps": 61, "percent_of_heat": 2.5}, {"branch": 3, "at": "q = (1/5, 1/3, 1/9)", "equivalent_wavevectors": 8, "frequency_cm-1": 49, "speed_km_per_s": 3.9, "lifetime_ps": 9.1, "percent_of_heat": 2.3}, {"branch": 2, "at": "q = (0, 0, 1/9)", "equivalent_wavevectors": 2, "frequency_cm-1": 20, "speed_km_per_s": 3.2, "lifetime_ps": 46, "percent_of_heat": 2.2}, {"branch": 2, "at": "q = (1/5, 1/3, 0)", "equivalent_wavevectors": 4, "frequency_cm-1": 27, "speed_km_per_s": 2.8, "lifetime_ps": 23, "percent_of_heat": 1.7}, {"branch": 3, "at": "q = (0, 1/3, 0)", "equivalent_wavevectors": 2, "frequency_cm-1": 33, "speed_km_per_s": 4.0, "lifetime_ps": 16, "percent_of_heat": 1.7}, {"branch": 2, "at": "q = (0, 1/3, 1/9)", "equivalent_wavevectors": 4, "frequency_cm-1": 27, "speed_km_per_s": 2.8, "lifetime_ps": 22, "percent_of_heat": 1.6}, {"branch": 2, "at": "q = (1/5, 1/3, 1/9)", "equivalent_wavevectors": 8, "frequency_cm-1": 31, "speed_km_per_s": 2.5, "lifetime_ps": 16, "percent_of_heat": 1.6}], "heat_capacity_weighted_anharmonic_linewidth_percent_of_frequency": 1.7, "cubic_forces_at_classical_thermal_displacements_percent_of_harmonic": 24, "four_phonon_percent_of_heat_carrying_phonons_scattering": 11, "tunnelling_percent_of_conductivity": 9}, "structure": {"cell": {"a": 12.007, "b": 13.967, "c": 5.879}, "sites": [["Na", "8e", 0.25, 0.1774, 0.25], ["Na", "8f", 0, 0.1758, 0.7204], ["Li", "8d", 0.3805, 0, 0], ["Ga", "8d", 0.1317, 0, 0], ["As", "8e", 0.25, 0.3931, 0.25], ["As", "8f", 0, 0.1065, 0.2176]], "relaxed_in": "r²SCAN", "starting_structure": "a measured one from the Crystallography Open Database"}, "ground_state": {"method": "r²SCAN", "program": "dft", "energy_above_hull_meV_per_atom": 0, "magnetic_order": "none"}, "notes_on_the_results": {"notes": ["The conductivity would be 14% higher without four-phonon scattering, and unchanged in the relaxation-time approximation.", "Our own correction for the longest sound waves, which phono3py's mesh samples poorly, gives 11% of the conductivity.", "The grains' walls are taken to scatter every phonon. The conductivity in grains includes 0.23 W/(m K) of tunnelling, which was calculated again with the walls' scattering added to the modes' widths. The values by axis within one grain include tunnelling.", "Tunnelling isn't calculated again for the mean values without four-phonon scattering and with one isotope of each element, but is held at 0.23 W/(m K).", "By the fitted force constants, the lowest optical mode at Γ is 70 cm⁻¹, with 63% of its kinetic energy on As (44% on As1 and 19% on As2) and 29% on Ga; and the lowest mode of the waves that double the cell, at the zone-boundary point q = (1, 0, 0), is 39 cm⁻¹, moving the atoms mostly along a, with 58% of its kinetic energy on As (29% on As1 and 29% on As2) and 33% on Ga. Under 40 cm⁻¹ the fit can be off by tens of cm⁻¹, and can hide a weak instability. A mode can be low because its atoms are heavy, so these shares needn't show which atom is held most loosely.", "A separate calculation of its harmonic spectrum, by frozen waves, found no imaginary mode at its own wavevectors."]}, "run_times": {"this_property": ["Drawing of randomly displaced supercells: 2 s on 4 vCPUs (AMD EPYC).", "r²SCAN single point, 62 runs: from 13 s (96 atoms, 3 k-points) to 56 s (120 atoms, 9 k-points) on 16 vCPUs (AMD EPYC), summing to 25 min.", "r²SCAN DFPT permittivity and Born charges with their ground state (24 atoms, 54 k-points, further k-points of its own for the field's response): 2.4 min on 16 vCPUs (AMD EPYC).", "phono3py and FourPhonon, phonon Boltzmann transport with three-phonon scattering and randomly sampled four-phonon processes, after a fit of force constants to given forces (24 atoms, 270 three-phonon q-points): 4.5 min on 16 vCPUs (AMD EPYC).", "Together these used 8.6 vCPU-hours."]}}